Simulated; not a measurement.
{"formula": "Ca6PtAu5", "space_group": "Cmmm", "property": "optical response and colour of a metal", "method": {"name": "r²SCAN", "program": "dft", "known_error": "In our tests on 21 metals, its reflectance near 633 nm missed the measured one by 4 percentage points in the median, but by 19 to 28 in copper, TiN and AuAl₂, and in an earlier test by 38 in VN."}, "notes": ["The spectrum is that of independent particles, without local fields or spin–orbit coupling. The free electrons' damping isn't calculated, but taken as 0.1 eV. The transitions between bands are smeared by 0.1 eV, and their lifetimes, which would smooth peaks and dips, are left out.", "A reflectance is a flat surface's at normal incidence, and the colour is that of its mirror reflection in daylight. They and ε are means over polarisations. The film is free-standing and has that mean ε, and the sunlight is AM1.5G. The sphere is far smaller than the wavelength, and a value for a range is a mean over photon energy. The dip is the lowest clear local minimum from 390 to 750 nm, and its place is only rough.", "r²SCAN puts the filled d bands of Au too high, so any transitions from them begin too low, in a true metal by some tenths of an eV.", "The lowest plasmon is taken as the first energy at which ε₁ rises through zero with an ε₂ under 2, or under 5 if that zero is sharp. The strongest peak of energy loss can lie far higher. Over 8 eV ε₁ often grazes zero, so the plasmon can be many eV wide, and another zero could have counted. Its energy hasn't been tested against measurement."], "structure": {"cell": {"a": 5.056, "b": 15.163, "c": 7.182}, "sites": [["Ca", "4k", 0, 0, 0.243], ["Ca", "8n", 0, 0.3366, 0.2467], ["Pt", "2b", 0.5, 0, 0], ["Au", "2c", 0.5, 0, 0.5], ["Au", "4i", 0, 0.1688, 0], ["Au", "4j", 0, 0.1678, 0.5]], "relaxed_in": "r²SCAN", "starting_structure": "a calculated one from the Alexandria database"}, "values": {"unscreened_plasma_energy_of_free_electrons_eV": 6.3, "polarisation_of_plasmon_and_onset": "none, as they are those of the mean ε", "lowest_plasmon_eV": 10.85, "interband_onset_eV": null, "reflectance_percent": {"450 nm": 47, "550 nm": 57, "633 nm": 46, "650 nm": 47}, "permittivity_at_633_nm": {"ε1": -1.8, "ε2": 9.9}, "dip_in_reflectance": {"wavelength_nm": 630, "reflectance_percent": 46}, "interband_ε2": {"0.5 eV": 6.0, "0.75 eV": 1.8, "1 eV": 2.0, "1.25 eV": 2.5, "1.5 eV": 3.8, "2 eV": 9.9, "3 eV": 6.2, "5 eV": 5.2}, "plasmonic_quality_−ε1/ε2_at_633_nm": 0.19, "colour_CIELAB": {"L*": 78, "a*": -8, "b*": 6, "C*": 10}, "sunlight_absorbed_by_an_opaque_piece_percent": 34, "daylight_through_a_10_nm_film_percent": 39, "width_of_hyperbolic_range_eV": 0.0, "absorption_of_a_small_sphere_in_water_um2_per_um3": {"400 to 700 nm": 33, "700 to 1350 nm": 9.9}, "mean_interband_ε2_from_800_to_2500_nm": 2.6}, "ground_state": {"method": "r²SCAN", "program": "dft", "energy_above_hull_meV_per_atom": 40, "magnetic_order": "none"}, "notes_on_the_results": {"notes": ["The free electrons' plasma energy is 6.30 eV (6.4 along a, 6.3 along b and 6.3 along c). The mean ε₁ first rises through zero at 4.28 eV, but with an ε₂ of 3.3 that is too damped to count as a plasmon. With such a loss a zero counts only if its width is under a fifth of its energy, and this one's width is 1.76 eV. The lowest zero that is sharp, or has little loss, is the plasmon at 10.85 eV.", "Up to 8 eV, the mean ε₂ of the transitions between bands has local peaks of 12 at 2.1 eV and 6.2 at 5.2 eV. It is already over 1 at 0.3 eV, the lowest energy that is looked at, so no onset is given. A clear window, in which it stays under 1 just above the plasmon, is looked for only where the plasmon lies under 5 eV.", "At 633 nm, depending on the polarisation, it reflects 45% along a, 45% along b and 49% along c, a contrast of 4 points.", "Between 0.5 and 5 eV, a small sphere of it in water absorbs with its most prominent peak at 4.04 eV, where its cross-section for each volume is 72 μm² per μm³ and ε is −0.85 + 4.0i for the polarisation that absorbs most. The sphere's plasmon needs ε₁ near −3.5 and a small ε₂.", "From 6.87 eV to 7.03 eV, ε₁ is negative for one polarisation and positive for another, and that is the widest of several such stretches. But to count as hyperbolic it has to be larger in size than ε₂ in both, and no such range is 0.05 eV wide. Within that stretch it comes nearest at 6.96 eV, where ε is 0.08 + 3.5i along a, 0.18 + 3.6i along b and −0.09 + 3.4i along c."]}, "run_times": {"this_property": ["r²SCAN single point with independent-particle optics (12 atoms, 216 k-points, 108-point k-mesh for the optics, 202 bands, k·p interpolation between the k-points): 3.0 min on 4 vCPUs (AMD EPYC)."]}}